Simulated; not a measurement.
{"formula": "Pb2Te3", "space_group": "C2/c", "property": "effective masses", "method": {"name": "r²SCAN+rVV10 without spin–orbit coupling or phonons, as the bare bands' conductivity masses, averaged over each edge's carriers at 300 K", "program": "The DFT code and BoltzTraP2 26.3.1"}, "notes": ["A carrier's mass is the harmonic mean over directions.", "The distance to the next band is the least at one k-point, among the states within 0.1 eV of the edge.", "Spin–orbit coupling on its heavy atoms can change the masses markedly.", "Coordinates of k are in the reciprocal axes of the conventional cell.", "The remaining notes are on the crystal's structure and ground state.", "The ground state's two gaps alone don't show whether spin–orbit coupling has inverted the bands.", "Without spin–orbit coupling, the gap in r²SCAN+rVV10 of a compound of Pb, Bi or Po can be far wider than the real one, as it is in PbTe and Bi₂Te₃.", "With spin–orbit coupling a gap in r²SCAN+rVV10 is usually too narrow, unless the bands are inverted, so it needn't be nearer the real one than the gap without."], "caution": "Some of these results are doubtful; see the notes after them.", "structure": {"cell": {"a": 10.851, "b": 6.929, "c": 9.531, "beta": 108.24}, "sites": [["Pb", "8f", 0.1175, 0.1962, 0.1204], ["Te", "4e", 0, 0.8515, 0.25], ["Te", "8f", 0.166, 0.4003, 0.4332]], "relaxed_in": "r²SCAN+rVV10", "starting_structure": "a calculated one from the Alexandria database"}, "values": {"electron_mass_mₑ": 0.33, "electron_masses_by_direction_mₑ": {"along b": 0.21, "at 9° from [101]": 0.3, "at 17° from [10−1]": 1.1}, "electron_density_of_states_mass_mₑ": 1.3, "effective_density_of_conduction_states_at_300_K_per_cm3": 3.8e+19, "conduction_bottom_at": "near k = (0.79, 0.29, 0.26)", "distance_to_the_next_conduction_band_eV": 0.29, "hole_mass_mₑ": 0.3, "hole_masses_by_direction_mₑ": {"at 11° from a": 0.15, "along b": 0.4, "at 11° from the normal to the ab plane": 1.0}, "hole_density_of_states_mass_mₑ": 1.3, "effective_density_of_valence_states_at_300_K_per_cm3": 3.8e+19, "valence_top_at": "near k = (0.86, 0.21, 0.13)", "distance_to_the_next_valence_band_eV": 0.0}, "ground_state": {"method": "r²SCAN+rVV10", "program": "dft", "energy_above_hull_meV_per_atom": 78, "magnetic_order": "none"}, "notes_on_the_results": {"notes": ["The conduction band comes within 0.02 eV of its bottom at a point near k = (0.9, 0.26, 0.07) too.", "Spin–orbit coupling may invert these bands, which would make these masses false."], "on_the_method": {"known_error": "Spin–orbit coupling takes much of this crystal's gap, so these masses can be far off, which our tests don't cover."}}, "run_times": {"this_property": ["r²SCAN+rVV10 single point with band energies, 6 runs (10 atoms, 72 k-points): from 8 s (bands at 46 k-points) to 27 s (bands at 320 k-points) on 16 vCPUs (AMD EPYC), summing to 1.9 min.", "r²SCAN+rVV10 single point with band energies (10 atoms, 72 k-points, bands at 2 k-points): 10 s on 4 vCPUs (AMD EPYC).", "BoltzTraP2, band interpolation and Boltzmann transport (10 atoms, 4 bands, 582 irreducible k-points): 27 s on 4 vCPUs (Intel Xeon).", "Together these used 34 vCPU-minutes."]}}